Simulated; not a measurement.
{"formula": "Hf5Ru6Sb", "space_group": "Immm", "property": "Mössbauer parameters", "of": {"nucleus": "99Ru"}, "method": {"name": "r²SCAN", "program": "dft", "known_error": "In our tests its isomer shifts missed 11 measured ones by 0.06 mm/s on average, of a range of 1.9."}, "notes": ["The parameters are for atoms at rest. Velocities are for the γ ray of 89.4 keV. The coupling is eQVzz, for the excited level's tabulated quadrupole moment Q of +231 mb (Stone, IAEA, INDC(NDS)-0833, 2021). A site's number counts its element's sites in the structure's order.", "The isomer shift is against Ru metal, from the density at the nucleus by a straight line that is fitted to the measured shifts of 11 sites. Four of those are complex ions, which we calculated in salts of our own choice. We haven't compared this nucleus's calculated couplings with measured ones.", "Spin–orbit coupling is left out, which can move the gradients at and beside Hf and Sb. In our tests it moved some heavy elements' by next to nothing, and Bi's in Bi₂Se₃ by over half."], "structure": {"cell": {"a": 4.551, "b": 6.442, "c": 13.696}, "sites": [["Hf", "2a", 0, 0, 0], ["Hf", "4i", 0, 0, 0.3351], ["Hf", "4j", 0.5, 0, 0.1677], ["Ru", "4h", 0, 0.2518, 0.5], ["Ru", "8l", 0, 0.2495, 0.1666], ["Sb", "2d", 0.5, 0, 0.5]], "relaxed_in": "r²SCAN", "starting_structure": "a guess, made by putting other elements into another crystal's structure, and relaxing or resizing it with learned potentials"}, "values": {"sites": {"Ru1": {"isomer_shift_mm_per_s": -0.38, "quadrupole_coupling_mm_per_s": -0.06, "Vzz_1e21_V_per_m2": -0.78, "asymmetry": 0.5, "Vzz_axis": "along c"}, "Ru2": {"isomer_shift_mm_per_s": -0.24, "quadrupole_coupling_mm_per_s": -0.08, "Vzz_1e21_V_per_m2": -0.97, "asymmetry": 0.33, "Vzz_axis": "at 34° to its shortest bond (to Hf)"}}, "mean_isomer_shift_mm_per_s": -0.29}, "ground_state": {"method": "r²SCAN", "program": "dft", "energy_above_hull_meV_per_atom": 25, "magnetic_order": "none"}, "notes_on_the_results": {"notes": ["By Löwdin's projections, Ru1's d orbitals hold 7.52 electrons, and dxy + dx²−y² − (dxz + dyz)/2 − dz² is 0.00, with z along the axis of Vzz; Ru2's d orbitals hold 7.46 electrons, and dxy + dx²−y² − (dxz + dyz)/2 − dz² is −0.01, with z along the axis of Vzz. These counts move charge from anions to cations, so they compare only between sites with like neighbours, and to about 0.03 electron. A positive imbalance makes Vzz more positive, but uneven p orbitals, which aren't counted, often outweigh it."]}, "run_times": {"this_property": ["r²SCAN single point with electric field gradients, 2 runs (12 atoms): 14 s (960 k-points) and 16 s (480 k-points) on 16 vCPUs (AMD EPYC).", "r²SCAN single point (12 atoms, 480 k-points): 28 s on 16 vCPUs (Intel Xeon).", "Together these used 15 vCPU-minutes."]}}